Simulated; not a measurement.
{"material": "amorphous SiO₂/largely crystalline HfO₂ with an oxide layer of 50% Ag and 50% Lu, at 10.9×10¹⁴ cations/cm²", "family": "thinner and thicker dipole layers between amorphous silica and largely crystalline hafnia", "design": {"dopant": "Lu", "codopant": "Ag", "share": 50, "cations": 12}, "added_cations_1e14_per_cm2": {"Ag": 5.44, "Lu": 5.44}, "method": "Learned potentials made this structure. NEP89 quenched the two films, and PET-MAD relaxed them, and then, with every mass set to 25 u, melted the middle of the stack at 5000 K, held it at 3200 K for 4.5 ps, cooled it to 1400 K in 9 ps and then to 100 K, and relaxed it. r²SCAN at 500 eV (PAW, Γ point, dipole correction) then relaxed it for up to 12 steps, towards 0.12 eV/Å. Atoms tagged 0 stayed where the potentials put them, and those tagged 2 moved as one body. The undoped stacks' and crystalline oxides' values were calculated beforehand in the DFT code, with the same PAW files. A threshold shift is the vacuum step of a blank, which is the same stack with a layer of HfO₂, less this stack's. The blank's layer has as many cations as this one. What HSE06 adds to the blank is taken from a blank with eight. No cell was tested for whether bonds still join the silica to the hafnia.", "check_against_measurements": "At this dose the method failed its check. With La, Al and Y, mean shifts from the blank were 0.37 V off, where predicting no shift gives 0.29, though the three came out in the measured order. From the stack with no layer, which wasn't the check's zero, they were 0.20 V off. The measured values were interpolated or scaled from other doses, and the other elements and quantities are unchecked at this one. No measured shift was compared for Ag. No measured shift was compared for Lu.", "limits": "There is no silicon channel, gate metal or fixed charge, and the layer was put at the interface by hand. The potentials have no explicit long-range electrostatics. PET-MAD's energies favour large dipoles more than r²SCAN's do, so it probably exaggerates differences between layers. The slab's free faces can set its gap. The melt's height is fixed by an assumed volume for each oxide, which the added thickness mostly repeats.", "note": "This is one small glass. Its step scatters from glass to glass by 0.6 to 1.2 V, depending on the layer, so only the mean of many is a prediction. A state's shares are as the DFT code divides it among the atoms, and another division would give other shares.", "zero_of_the_shifts": "The blank only adds HfO₂ to HfO₂, which should shift nothing, yet its vacuum step lies 0.41 ± 0.05 V from that of the stack with no layer, for an unknown cause. So the zero of these shifts is unsure by about that much, and those from the blank were mostly more negative than the measured ones.", "threshold_shift_of_all_cells_V": {"mean": -1.001, "standard_error": 0.092, "cells": 122, "mean_from_the_stack_with_no_layer": -0.573}, "r2SCAN": {"vacuum_step_hafnia_less_silica_eV": -1.471, "slab_gap_eV": 2.501, "highest_filled_state_shares": {"O": 0.41, "Si": 0.0, "Hf": 0.03, "Lu": 0.01, "Ag": 0.55}, "lowest_empty_state_shares": {"O": 0.45, "Si": 0.02, "Hf": 0.09, "Lu": 0.04, "Ag": 0.4}, "threshold_shift_V": 0.441, "largest_force_left_eV_per_angstrom": 0.089, "dopants": {"Ag": {"effective_coordination_number": 2.78, "oxygen_bond_angstrom": 2.211, "share_of_its_oxygens_on_Si": 0.38, "share_of_its_oxygens_on_Hf": 0.62}, "Lu": {"effective_coordination_number": 4.99, "oxygen_bond_angstrom": 2.192, "share_of_its_oxygens_on_Si": 0.32, "share_of_its_oxygens_on_Hf": 0.68}}, "Si_O_Si_bridges": 42, "oxygens_on_one_Si": 12, "O_O_bonds": 0}, "structure_from_the_learned_potentials": {"cell_angstrom": [10.5, 10.5, 30.0], "elements": "O Si O Si O O Si Si O Si O Si O O O O Si O O O O Si Si O O O Si O O O O O Si O O O O Si O O O O Si O O Si Si Si O O O Si O O Si O O O O O O Si Si O O O O O Si Si Si Si O Hf O O Hf O O O Hf Hf O O O Hf O Hf O Hf O O Hf O O O O Hf O O O O O Hf Hf O O Hf Hf O O Hf Hf O Hf O O Hf O O O O O O O O Hf O Hf O Hf O O O O O O Hf O O O Hf Hf Hf Lu Lu Ag Ag O Ag O Lu O O O O Lu O O O O Ag Lu Ag Lu Ag O O", "tags": "001110000111110001010111100110010101011101101011111100110110000000000011112222222112121111212222121111112121222222222121111222211122121211112111111111111111111111111111", "positions_angstrom": [[10.264, 2.8, 5.446], [2.263, 7.018, 6.99], [5.66, 5.272, 12.307], [10.402, 0.553, 12.429], [6.964, 8.789, 12.946], [3.798, 2.827, 8.235], [10.419, 5.594, 7.486], [8.931, 3.667, 5.955], [3.517, 6.931, 5.987], [5.609, 9.559, 12.559], [4.765, 1.46, 10.116], [3.78, 2.709, 9.859], [7.225, 3.225, 11.468], [5.502, 9.607, 10.901], [2.628, 7.058, 8.571], [5.298, 7.05, 7.811], [6.586, 6.3, 8.403], [10.002, 0.672, 16.508], [7.691, 7.498, 8.468], [8.976, 6.621, 10.785], [1.378, 5.684, 6.807], [8.926, 0.972, 17.67], [5.017, 1.975, 13.772], [9.238, 2.581, 9.978], [0.493, 0.13, 10.988], [4.754, 1.205, 6.294], [3.985, 2.627, 6.631], [7.295, 0.878, 10.178], [4.64, 1.627, 15.315], [5.816, 10.239, 8.264], [1.142, 0.468, 6.076], [5.67, 0.685, 13.042], [9.658, 3.0, 8.516], [3.647, 2.505, 13.08], [2.437, 2.69, 6.082], [1.383, 3.965, 12.814], [10.167, 6.987, 8.262], [6.908, 4.278, 12.671], [4.315, 4.132, 10.378], [9.95, 9.816, 13.389], [7.506, 3.908, 5.168], [1.718, 8.374, 10.611], [5.825, 0.266, 9.829], [3.308, 9.922, 7.386], [8.55, 2.514, 18.026], [5.055, 7.336, 6.224], [0.619, 9.429, 9.945], [9.059, 7.439, 9.398], [6.196, 5.845, 9.888], [9.031, 1.429, 12.227], [9.585, 8.907, 9.834], [4.957, 5.516, 10.867], [1.452, 8.335, 6.482], [1.031, 9.946, 8.483], [2.366, 6.916, 10.138], [2.431, 2.459, 10.769], [5.306, 8.948, 6.0], [3.803, 6.685, 10.954], [8.203, 5.116, 13.139], [5.923, 6.235, 5.358], [10.247, 4.506, 8.668], [1.723, 9.815, 7.061], [6.281, 4.722, 5.93], [6.855, 5.044, 7.419], [4.933, 3.802, 6.002], [8.547, 2.899, 7.337], [9.44, 5.187, 6.264], [0.447, 2.175, 7.931], [0.943, 2.064, 6.361], [4.836, 10.209, 6.959], [2.151, 2.605, 12.402], [8.136, 1.973, 10.996], [2.263, 7.703, 19.077], [0.006, 9.498, 15.452], [0.599, 6.373, 24.768], [0.594, 8.815, 24.83], [9.348, 2.427, 24.407], [2.344, 6.422, 22.81], [4.094, 6.372, 24.767], [2.346, 1.175, 22.826], [2.344, 7.668, 24.399], [4.177, 4.012, 19.395], [5.7, 10.476, 19.24], [9.345, 9.147, 23.017], [0.478, 7.823, 20.894], [5.847, 2.427, 24.407], [4.09, 0.039, 21.166], [5.778, 1.399, 20.686], [4.14, 7.794, 20.817], [2.268, 6.946, 17.056], [5.842, 6.426, 22.809], [4.082, 2.561, 20.934], [0.598, 5.01, 23.291], [2.345, 3.893, 23.01], [7.596, 8.815, 24.832], [0.596, 3.572, 24.826], [7.596, 0.022, 21.101], [9.345, 7.671, 24.4], [7.776, 2.551, 20.723], [7.611, 7.808, 20.965], [0.601, 2.541, 20.49], [1.159, 1.427, 12.997], [5.812, 2.834, 19.085], [9.325, 6.602, 20.656], [4.096, 10.261, 23.308], [0.618, 0.064, 21.181], [9.348, 6.423, 22.813], [2.187, 6.654, 20.801], [7.597, 10.263, 23.31], [5.847, 3.897, 23.012], [7.597, 1.13, 24.785], [2.346, 2.425, 24.408], [0.596, 10.262, 23.308], [9.349, 3.893, 23.008], [7.599, 5.009, 23.289], [0.599, 1.128, 24.784], [4.094, 8.813, 24.828], [9.537, 1.457, 20.822], [4.097, 1.127, 24.783], [2.911, 6.752, 15.201], [3.925, 5.257, 21.01], [7.586, 5.224, 21.139], [7.705, 10.378, 17.546], [5.847, 9.151, 23.02], [7.599, 3.572, 24.822], [5.846, 1.179, 22.826], [5.845, 7.669, 24.399], [9.116, 5.343, 19.025], [7.536, 9.326, 19.453], [6.025, 7.972, 19.015], [4.095, 5.009, 23.291], [2.345, 9.148, 23.017], [9.129, 8.044, 18.941], [9.347, 1.174, 22.827], [9.498, 0.302, 19.113], [7.594, 6.374, 24.763], [0.702, 5.647, 16.919], [2.361, 1.411, 20.597], [0.649, 5.34, 21.111], [1.784, 9.343, 14.715], [4.095, 3.57, 24.824], [7.603, 3.967, 19.324], [4.065, 9.174, 19.334], [5.922, 6.697, 20.742], [9.34, 6.759, 17.12], [8.773, 7.77, 13.154], [6.896, 4.442, 15.504], [6.071, 0.725, 16.542], [6.184, 3.218, 13.816], [4.002, 9.587, 15.487], [9.191, 7.982, 15.273], [0.62, 9.2, 19.271], [3.618, 5.511, 17.93], [4.04, 8.343, 17.363], [2.449, 10.446, 19.151], [7.343, 6.012, 16.767], [10.416, 5.317, 11.848], [0.377, 6.934, 13.06], [5.954, 5.345, 19.176], [1.407, 5.733, 10.511], [0.666, 8.396, 17.099], [3.38, 2.15, 16.942], [5.454, 6.638, 17.445], [1.337, 4.87, 14.841], [2.41, 7.826, 13.456], [0.799, 4.178, 18.738], [4.258, 8.924, 13.187], [2.672, 2.776, 18.828]]}, "structure_after_r2SCAN": {"cell_angstrom": [10.5, 10.5, 30.0], "elements": "O Si O Si O O Si Si O Si O Si O O O O Si O O O O Si Si O O O Si O O O O O Si O O O O Si O O O O Si O O Si Si Si O O O Si O O Si O O O O O O Si Si O O O O O Si Si Si Si O Hf O O Hf O O O Hf Hf O O O Hf O Hf O Hf O O Hf O O O O Hf O O O O O Hf Hf O O Hf Hf O O Hf Hf O Hf O O Hf O O O O O O O O Hf O Hf O Hf O O O O O O Hf O O O Hf Hf Hf Lu Lu Ag Ag O Ag O Lu O O O O Lu O O O O Ag Lu Ag Lu Ag O O", "tags": "001110000111110001010111100110010101011101101011111100110110000000000011112222222112121111212222121111112121222222222121111222211122121211112111111111111111111111111111", "positions_angstrom": [[10.264, 2.8, 5.446], [2.263, 7.018, 6.99], [5.668, 5.213, 12.294], [10.401, 0.536, 12.359], [6.987, 8.707, 12.807], [3.798, 2.827, 8.235], [10.419, 5.594, 7.486], [8.931, 3.667, 5.955], [3.517, 6.931, 5.987], [5.624, 9.455, 12.431], [4.844, 1.467, 10.11], [3.809, 2.67, 9.843], [7.142, 3.141, 11.335], [5.485, 9.517, 10.787], [2.628, 7.058, 8.571], [5.298, 7.05, 7.811], [6.586, 6.3, 8.403], [10.079, 0.532, 16.188], [7.691, 7.498, 8.468], [8.951, 6.578, 10.754], [1.378, 5.684, 6.807], [8.988, 0.77, 17.347], [5.039, 1.85, 13.62], [9.244, 2.579, 9.977], [0.472, 0.174, 10.901], [4.754, 1.205, 6.294], [3.985, 2.627, 6.631], [7.359, 0.769, 10.168], [4.673, 1.472, 15.145], [5.816, 10.239, 8.264], [1.142, 0.468, 6.076], [5.696, 0.577, 12.884], [9.658, 3.0, 8.516], [3.671, 2.408, 12.958], [2.437, 2.69, 6.082], [1.412, 3.863, 12.667], [10.167, 6.987, 8.262], [6.898, 4.165, 12.578], [4.274, 4.108, 10.393], [9.946, 9.736, 13.215], [7.506, 3.908, 5.168], [1.708, 8.354, 10.604], [5.855, 0.239, 9.813], [3.308, 9.922, 7.386], [8.577, 2.308, 17.685], [5.055, 7.336, 6.224], [0.62, 9.418, 9.935], [9.057, 7.423, 9.386], [6.158, 5.837, 9.878], [9.045, 1.451, 12.216], [9.592, 8.871, 9.87], [4.939, 5.48, 10.871], [1.452, 8.335, 6.482], [1.031, 9.946, 8.483], [2.346, 6.889, 10.121], [2.436, 2.343, 10.68], [5.306, 8.948, 6.0], [3.762, 6.641, 10.989], [8.246, 4.915, 13.014], [5.923, 6.235, 5.358], [10.247, 4.506, 8.668], [1.723, 9.815, 7.061], [6.281, 4.722, 5.93], [6.855, 5.044, 7.419], [4.933, 3.802, 6.002], [8.547, 2.899, 7.337], [9.44, 5.187, 6.264], [0.447, 2.175, 7.931], [0.943, 2.064, 6.361], [4.836, 10.209, 6.959], [2.176, 2.492, 12.304], [8.135, 1.926, 10.96], [2.326, 7.501, 18.789], [0.08, 9.318, 15.222], [0.638, 6.106, 24.416], [0.633, 8.548, 24.478], [9.388, 2.16, 24.055], [2.384, 6.155, 22.458], [4.134, 6.105, 24.415], [2.385, 0.908, 22.474], [2.384, 7.401, 24.047], [4.213, 3.75, 19.066], [5.751, 10.224, 18.9], [9.385, 8.88, 22.665], [0.526, 7.549, 20.57], [5.887, 2.16, 24.055], [4.133, -0.226, 20.822], [5.834, 1.147, 20.337], [4.203, 7.528, 20.498], [2.312, 6.743, 16.767], [5.882, 6.159, 22.457], [4.135, 2.296, 20.601], [0.637, 4.742, 22.94], [2.385, 3.626, 22.658], [7.636, 8.548, 24.48], [0.636, 3.304, 24.474], [7.643, -0.238, 20.753], [9.385, 7.404, 24.048], [7.82, 2.3, 20.382], [7.645, 7.553, 20.633], [0.652, 2.301, 20.234], [1.184, 1.346, 12.958], [5.853, 2.575, 18.752], [9.366, 6.364, 20.319], [4.135, 9.994, 22.956], [0.656, -0.195, 20.839], [9.388, 6.156, 22.461], [2.233, 6.371, 20.452], [7.637, 9.996, 22.958], [5.887, 3.63, 22.66], [7.637, 0.862, 24.433], [2.386, 2.158, 24.056], [0.635, 9.994, 22.956], [9.389, 3.626, 22.656], [7.639, 4.742, 22.937], [0.639, 0.861, 24.432], [4.134, 8.546, 24.476], [9.584, 1.223, 20.487], [4.137, 0.86, 24.431], [3.047, 6.521, 14.967], [3.975, 4.989, 20.683], [7.615, 4.964, 20.795], [7.786, 10.154, 17.217], [5.887, 8.884, 22.668], [7.639, 3.305, 24.47], [5.886, 0.912, 22.474], [5.885, 7.402, 24.047], [9.129, 5.12, 18.689], [7.567, 9.065, 19.116], [6.067, 7.713, 18.675], [4.135, 4.742, 22.939], [2.384, 8.881, 22.665], [9.182, 7.824, 18.632], [9.386, 0.907, 22.475], [9.582, 0.109, 18.765], [7.634, 6.108, 24.411], [0.727, 5.461, 16.631], [2.402, 1.167, 20.27], [0.69, 5.074, 20.76], [1.831, 9.142, 14.452], [4.135, 3.303, 24.472], [7.633, 3.729, 18.994], [4.1, 8.924, 19.031], [5.964, 6.436, 20.389], [9.377, 6.574, 16.812], [8.826, 7.733, 12.927], [7.048, 4.075, 15.447], [6.139, 0.528, 16.281], [6.195, 3.077, 13.686], [4.028, 9.477, 15.288], [9.215, 7.856, 15.048], [0.668, 8.97, 18.976], [3.608, 5.287, 17.669], [4.069, 8.118, 17.067], [2.502, 10.226, 18.812], [7.393, 5.851, 16.454], [10.389, 5.174, 11.754], [0.398, 6.789, 12.936], [5.981, 5.085, 18.809], [1.39, 5.699, 10.446], [0.727, 8.197, 16.832], [3.327, 1.902, 16.682], [5.463, 6.388, 17.076], [1.203, 4.564, 14.707], [2.494, 7.593, 13.247], [0.771, 3.914, 18.408], [4.297, 8.801, 13.054], [2.665, 2.552, 18.554]]}, "run_times": ["melt and quench of 2 cells with the learned potential PET-MAD, 64 runs (168 atoms): 2,308 to 5,326 s each on 4 vCPUs (AMD EPYC, Intel Xeon).", "r²SCAN relaxation, 125 runs (168 atoms): 147 to 1,434 s each on 16 vCPUs (AMD EPYC, Intel Xeon).", "HSE06 single point, 4 runs (168 atoms): 546 to 1,213 s each on 16 vCPUs (AMD EPYC, Intel Xeon)."]}